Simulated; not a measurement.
{"material": "amorphous SiO₂/largely crystalline HfO₂ with an oxide layer of 75% Al and 25% Y", "family": "dipole layers between amorphous silica and largely crystalline hafnia", "design": {"dopant": "Al", "codopant": "Y", "share": 25}, "added_cations_1e14_per_cm2": {"Al": 5.44, "Y": 1.81}, "method": "Learned potentials made this structure. NEP89 quenched the two films, and PET-MAD relaxed them, and then, with every mass set to 25 u, melted the middle of the stack at 5000 K, held it at 3200 K for 4.5 ps, cooled it to 1400 K in 9 ps and then to 100 K, and relaxed it. r²SCAN at 500 eV (PAW, Γ point, dipole correction) then relaxed it for up to 12 steps, towards 0.12 eV/Å. Atoms tagged 0 stayed where the potentials put them, and those tagged 2 moved as one body. The undoped stacks' and crystalline oxides' values were calculated beforehand in the DFT code, with the same PAW files. A threshold shift is the vacuum step of a blank, which is the same stack with a layer of HfO₂, less this stack's.", "check_against_measurements": "This method missed its check: for six elements, differences between mean shifts were 0.32 V off, where 0.25 was allowed and predicting no change gives 0.44. That supports a large change's direction, and not its size. The other quantities are unchecked. Measured with Al alone, in other stacks: +40 mV for each 10¹⁴/cm² (Suarez-Segovia et al., IEEE Electron Device Letters), and +0.12 V for 0.56 nm of its oxide (Zheng et al., IEEE Transactions on Electron Devices, 2022). Measured with Y alone, in other stacks: −0.14 V for 0.1 nm of its oxide, and −0.22 V for 0.7 nm (Zheng et al., IEEE Transactions on Electron Devices, 2022).", "limits": "There is no silicon channel, gate metal or fixed charge, and the layer was put at the interface by hand. The potentials have no explicit long-range electrostatics. PET-MAD's energies favour large dipoles more than r²SCAN's do, so it probably exaggerates differences between layers. The slab's free faces can set its gap. The melt's height is fixed by an assumed volume for each oxide, which the added thickness mostly repeats.", "note": "This is one small glass. Its step scatters from glass to glass by 0.6 to 1.2 V, depending on the layer, so only the mean of many is a prediction. A state's shares are as the DFT code divides it among the atoms, and another division would give other shares.", "zero_of_the_shifts": "The blank only adds HfO₂ to HfO₂, which should shift nothing, yet its vacuum step lies 0.26 ± 0.05 V from that of the stack with no layer, for an unknown cause. So the zero of these shifts is unsure by about that much, and those from the blank were mostly more negative than the measured ones. This layer's mean shift is negative from the blank and positive from the stack with no layer, so the calculation doesn't show which way it moves a threshold.", "threshold_shift_of_all_cells_V": {"mean": -0.074, "standard_error": 0.081, "cells": 128, "mean_from_the_stack_with_no_layer": 0.19}, "r2SCAN": {"vacuum_step_hafnia_less_silica_eV": -1.997, "slab_gap_eV": 3.502, "highest_filled_state_shares": {"Si": 0.01, "O": 0.94, "Hf": 0.01, "Al": 0.03, "Y": 0.01}, "lowest_empty_state_shares": {"Si": 0.0, "O": 0.39, "Hf": 0.6, "Al": 0.0, "Y": 0.0}, "threshold_shift_V": 0.202, "largest_force_left_eV_per_angstrom": 0.069, "dopants": {"Al": {"effective_coordination_number": 3.89, "oxygen_bond_angstrom": 1.777, "share_of_its_oxygens_on_Si": 0.47, "share_of_its_oxygens_on_Hf": 0.47}, "Y": {"effective_coordination_number": 4.54, "oxygen_bond_angstrom": 2.22, "share_of_its_oxygens_on_Si": 0.64, "share_of_its_oxygens_on_Hf": 0.36}}, "Si_O_Si_bridges": 42, "oxygens_on_one_Si": 12, "O_O_bonds": 0}, "structure_from_the_learned_potentials": {"cell_angstrom": [10.5, 10.5, 29.0], "elements": "Si O O Si O O Si O O O O O O O O O O O Si Si O Si O O O O Si Si O O Si O O Si Si O Si O Si Si O O O O Si Si O O O O O O O Si Si O O O Si Si Si O O Si O O O Si O O O Si O O O O Hf O O O O Hf O O O O Hf O O O O O O Hf O Hf O O Hf O O O O Hf Hf Hf Hf Hf O Hf Hf Hf Hf O Hf Hf Hf O Hf O O O O Hf O Hf O O O O O O O O O O Hf O O Hf O Hf O O Al O O Al O O Y O O O Y O O O Al Al Al Al O O", "tags": "00100110100011011001000010011011101100100111100001101101110010010111010111121121111211222212122221221222112121112122112211122111221212221122211211111111111111111111", "positions_angstrom": [[9.808, 4.388, 6.215], [6.827, 3.411, 8.009], [9.853, 6.779, 12.383], [0.954, 9.727, 6.663], [6.502, 7.398, 5.667], [4.867, 6.689, 10.11], [2.941, 4.484, 9.404], [2.878, 5.903, 8.571], [8.697, 7.501, 10.012], [0.759, 0.532, 5.677], [5.803, 4.938, 6.219], [9.678, 7.114, 7.671], [5.102, 5.739, 12.677], [3.631, 1.758, 11.928], [9.866, 4.404, 7.83], [3.062, 8.388, 9.328], [6.886, 7.712, 12.559], [4.779, 7.23, 7.504], [6.358, 0.833, 6.651], [7.335, 0.94, 10.571], [8.28, 4.0, 5.821], [10.03, 7.358, 6.108], [0.396, 3.266, 5.723], [7.738, 0.859, 7.55], [6.099, 1.628, 9.715], [0.888, 8.255, 5.982], [6.811, 3.658, 6.413], [10.091, 7.091, 10.806], [2.721, 9.817, 11.467], [4.859, 0.7, 7.367], [10.439, 4.372, 9.34], [3.075, 7.353, 11.824], [5.108, 9.723, 13.377], [3.263, 0.778, 7.801], [5.806, 3.181, 9.238], [3.247, 4.836, 10.963], [3.914, 7.117, 8.847], [10.159, 9.804, 7.685], [6.528, 9.25, 12.681], [6.037, 6.415, 6.862], [4.265, 3.652, 8.828], [10.491, 5.284, 14.591], [7.866, 4.68, 12.434], [1.476, 3.755, 9.299], [4.143, 6.098, 11.476], [0.844, 1.93, 6.528], [7.196, 6.24, 8.021], [6.655, 10.052, 5.67], [10.175, 5.834, 5.541], [2.357, 3.563, 16.43], [0.184, 5.81, 10.033], [2.39, 1.992, 7.091], [0.758, 8.218, 10.66], [2.64, 0.921, 10.981], [7.415, 8.677, 6.064], [7.726, 2.141, 11.628], [9.237, 3.731, 10.245], [3.073, 0.943, 9.414], [9.21, 0.554, 8.197], [8.287, 7.394, 8.439], [0.448, 0.981, 12.85], [6.299, 2.237, 5.806], [8.869, 8.301, 5.42], [2.348, 8.401, 10.778], [10.222, 1.77, 7.727], [7.438, 7.814, 17.237], [7.522, 9.91, 13.843], [7.871, 3.705, 11.136], [7.6, 8.695, 7.706], [8.72, 0.545, 9.756], [2.43, 9.941, 7.331], [10.474, 6.79, 13.926], [6.588, 8.085, 19.704], [0.814, 3.074, 18.635], [6.209, 5.618, 19.744], [6.3, 9.04, 23.569], [6.013, 0.698, 14.766], [4.585, 8.521, 18.226], [2.802, 9.043, 23.571], [9.592, 0.004, 15.553], [8.578, 5.693, 17.304], [0.838, 6.927, 19.433], [6.479, 4.108, 10.39], [4.547, 6.637, 21.567], [9.603, 5.267, 19.818], [8.712, 2.678, 18.135], [4.545, 2.64, 23.143], [9.798, 6.601, 23.528], [1.049, 9.362, 21.758], [2.799, 3.788, 23.58], [6.788, 10.114, 11.314], [6.296, 1.347, 23.514], [6.161, 0.223, 19.729], [2.799, 10.477, 22.037], [1.041, 1.392, 21.558], [6.301, 10.478, 22.041], [4.545, 1.387, 21.557], [2.877, 0.185, 19.905], [9.8, 10.482, 22.044], [9.8, 9.045, 23.575], [2.13, 3.561, 13.798], [4.55, 9.36, 21.752], [8.049, 1.391, 21.561], [4.55, 7.894, 23.147], [1.249, 1.355, 19.546], [7.854, 1.507, 19.51], [1.046, 2.64, 23.148], [4.608, 1.875, 19.441], [6.294, 3.788, 23.57], [2.561, 4.194, 18.457], [8.032, 6.722, 19.196], [9.777, 1.129, 17.018], [8.052, 7.894, 23.148], [7.353, 5.777, 14.739], [6.297, 5.228, 22.047], [2.797, 5.229, 22.053], [4.828, 7.01, 19.593], [4.245, 1.88, 14.883], [1.049, 7.896, 23.153], [9.797, 1.349, 23.518], [6.337, 2.759, 19.681], [1.022, 0.414, 17.728], [2.921, 9.282, 15.891], [9.799, 5.231, 22.054], [8.052, 6.64, 21.566], [9.842, 4.306, 17.958], [9.63, 7.867, 19.323], [1.993, 8.277, 18.81], [8.05, 4.114, 21.76], [8.053, 9.362, 21.755], [2.995, 5.744, 19.76], [2.799, 6.601, 23.524], [9.841, 0.721, 19.951], [2.795, 1.346, 23.509], [1.048, 4.115, 21.766], [6.302, 6.598, 23.518], [6.531, 9.414, 18.047], [2.866, 2.824, 19.917], [4.544, 4.111, 21.755], [8.047, 2.642, 23.148], [9.796, 3.791, 23.58], [2.904, 9.683, 17.729], [3.83, 1.08, 17.64], [1.045, 6.642, 21.57], [6.778, 6.041, 13.09], [1.023, 5.572, 17.913], [1.86, 0.764, 13.755], [1.13, 3.901, 15.129], [4.387, 3.484, 17.878], [10.231, 10.019, 12.924], [8.662, 3.534, 14.301], [8.159, 0.187, 17.945], [1.077, 1.27, 11.324], [1.323, 7.596, 14.004], [2.78, 9.145, 13.835], [10.198, 3.151, 16.072], [7.217, 2.17, 15.01], [9.297, 7.702, 14.802], [3.024, 2.149, 13.536], [3.777, 2.478, 16.509], [9.215, 9.494, 14.234], [8.103, 6.78, 15.952], [10.054, 2.205, 13.371], [5.87, 10.28, 16.401]]}, "structure_after_r2SCAN": {"cell_angstrom": [10.5, 10.5, 29.0], "elements": "Si O O Si O O Si O O O O O O O O O O O Si Si O Si O O O O Si Si O O Si O O Si Si O Si O Si Si O O O O Si Si O O O O O O O Si Si O O O Si Si Si O O Si O O O Si O O O Si O O O O Hf O O O O Hf O O O O Hf O O O O O O Hf O Hf O O Hf O O O O Hf Hf Hf Hf Hf O Hf Hf Hf Hf O Hf Hf Hf O Hf O O O O Hf O Hf O O O O O O O O O O Hf O O Hf O Hf O O Al O O Al O O Y O O O Y O O O Al Al Al Al O O", "tags": "00100110100011011001000010011011101100100111100001101101110010010111010111121121111211222212122221221222112121112122112211122111221212221122211211111111111111111111", "positions_angstrom": [[9.808, 4.388, 6.215], [6.827, 3.411, 8.009], [9.909, 6.939, 12.343], [0.954, 9.727, 6.663], [6.502, 7.398, 5.667], [4.886, 6.697, 10.096], [2.951, 4.496, 9.414], [2.878, 5.903, 8.571], [8.708, 7.545, 10.003], [0.759, 0.532, 5.677], [5.803, 4.938, 6.219], [9.678, 7.114, 7.671], [5.141, 5.814, 12.671], [3.723, 1.868, 11.843], [9.866, 4.404, 7.83], [3.101, 8.417, 9.318], [6.869, 7.861, 12.61], [4.779, 7.23, 7.504], [6.358, 0.833, 6.651], [7.359, 1.007, 10.553], [8.28, 4.0, 5.821], [10.03, 7.358, 6.108], [0.396, 3.266, 5.723], [7.738, 0.859, 7.55], [6.106, 1.656, 9.706], [0.888, 8.255, 5.982], [6.811, 3.658, 6.413], [10.131, 7.168, 10.753], [2.73, 9.914, 11.432], [4.859, 0.7, 7.367], [10.447, 4.406, 9.338], [3.105, 7.414, 11.793], [5.178, 9.962, 13.364], [3.263, 0.778, 7.801], [5.806, 3.204, 9.237], [3.276, 4.87, 10.966], [3.914, 7.117, 8.847], [10.159, 9.804, 7.685], [6.573, 9.41, 12.696], [6.037, 6.415, 6.862], [4.265, 3.652, 8.828], [10.665, 5.615, 14.544], [7.873, 4.803, 12.385], [1.481, 3.784, 9.314], [4.159, 6.147, 11.471], [0.844, 1.93, 6.528], [7.196, 6.24, 8.021], [6.655, 10.052, 5.67], [10.175, 5.834, 5.541], [2.61, 4.064, 16.246], [0.192, 5.854, 10.02], [2.39, 1.992, 7.091], [0.793, 8.294, 10.593], [2.7, 1.02, 10.941], [7.415, 8.677, 6.064], [7.718, 2.208, 11.622], [9.233, 3.782, 10.242], [3.126, 0.979, 9.392], [9.21, 0.554, 8.197], [8.287, 7.394, 8.439], [0.516, 1.264, 12.756], [6.299, 2.237, 5.806], [8.869, 8.301, 5.42], [2.381, 8.472, 10.762], [10.222, 1.77, 7.727], [7.575, 8.213, 17.061], [7.602, 10.121, 13.806], [7.868, 3.772, 11.126], [7.6, 8.695, 7.706], [8.744, 0.596, 9.758], [2.43, 9.941, 7.331], [10.572, 7.093, 13.844], [6.877, 8.579, 19.551], [1.128, 3.624, 18.502], [6.509, 6.117, 19.617], [6.601, 9.601, 23.394], [6.149, 1.04, 14.633], [4.831, 9.04, 18.138], [3.103, 9.604, 23.396], [9.819, 0.27, 15.467], [8.81, 6.122, 17.169], [1.113, 7.441, 19.242], [6.469, 4.148, 10.381], [4.848, 7.199, 21.392], [9.894, 5.763, 19.644], [9.036, 3.132, 17.977], [4.846, 3.201, 22.968], [10.099, 7.162, 23.353], [1.35, 9.923, 21.583], [3.099, 4.349, 23.405], [6.83, 10.176, 11.285], [6.597, 1.908, 23.339], [6.427, 0.736, 19.566], [3.1, 11.038, 21.862], [1.342, 1.953, 21.383], [6.602, 11.039, 21.866], [4.845, 1.948, 21.382], [3.172, 0.738, 19.742], [10.101, 11.043, 21.869], [10.101, 9.606, 23.4], [2.26, 3.856, 13.616], [4.85, 9.921, 21.577], [8.35, 1.952, 21.386], [4.851, 8.455, 22.972], [1.538, 1.894, 19.368], [8.136, 1.994, 19.333], [1.347, 3.201, 22.973], [4.903, 2.413, 19.262], [6.594, 4.35, 23.395], [2.862, 4.73, 18.268], [8.313, 7.202, 19.03], [10.033, 1.515, 16.842], [8.352, 8.455, 22.973], [7.487, 5.996, 14.685], [6.598, 5.789, 21.872], [3.098, 5.79, 21.878], [5.116, 7.498, 19.426], [4.418, 2.276, 14.715], [1.35, 8.457, 22.978], [10.098, 1.91, 23.343], [6.64, 3.272, 19.463], [1.312, 0.938, 17.56], [3.123, 9.679, 15.807], [10.1, 5.792, 21.879], [8.353, 7.201, 21.39], [10.132, 4.781, 17.8], [9.893, 8.355, 19.106], [2.214, 8.846, 18.684], [8.35, 4.675, 21.586], [8.354, 9.924, 21.58], [3.282, 6.287, 19.576], [3.1, 7.162, 23.349], [10.14, 1.226, 19.774], [3.096, 1.908, 23.334], [1.349, 4.676, 21.591], [6.603, 7.159, 23.343], [6.792, 9.879, 17.909], [3.185, 3.383, 19.742], [4.845, 4.672, 21.58], [8.348, 3.203, 22.972], [10.097, 4.352, 23.405], [3.187, 10.206, 17.609], [4.068, 1.626, 17.48], [1.346, 7.204, 21.395], [6.813, 6.172, 13.06], [1.297, 6.086, 17.725], [1.928, 1.077, 13.677], [1.348, 4.27, 14.98], [4.674, 4.026, 17.654], [10.278, 10.318, 12.822], [8.834, 3.858, 14.257], [8.402, 0.636, 17.796], [1.161, 1.461, 11.233], [1.391, 7.946, 13.896], [2.88, 9.457, 13.789], [10.47, 3.474, 15.924], [7.44, 2.426, 14.931], [9.388, 8.002, 14.689], [3.134, 2.425, 13.406], [4.034, 2.987, 16.323], [9.318, 9.796, 14.161], [8.211, 7.112, 15.82], [10.138, 2.517, 13.224], [6.008, 10.715, 16.302]]}, "run_times": ["melt and quench of 2 cells with the learned potential PET-MAD, 64 runs (164 atoms): 2,008 to 5,995 s each on 4 vCPUs (AMD EPYC, Intel Xeon).", "r²SCAN relaxation, 128 runs (164 atoms): 88 to 833 s each on 16 vCPUs (AMD EPYC, Intel Xeon).", "HSE06 single point, 4 runs (164 atoms): 411 to 614 s each on 16 vCPUs (AMD EPYC)."]}